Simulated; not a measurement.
{"formula": "InGaAs2", "space_group": "P-4m2", "property": "point defect", "of": {"defect": "As on Ga's site"}, "method": {"name": "HSE06 supercell at one k-point, with the atoms held where r²SCAN+rVV10 left them after a search in PBEsol, and corrected for its size", "program": "VASP 6.6.1, with our DFT code for the band gap and the permittivities, our DFT code for the step to the valence-band top, and pydefect 0.10.1 for the correction", "known_error": "This sort of defect wasn't checked systematically, but donors' levels deeper than 0.1 eV were 0.3 eV from measured ones on average, and anion vacancies' 0.5 eV. Any check of this hybrid's levels against measurement, here or in the notes, used r²SCAN's step from the supercell's highest filled level to the valence-band top. None was repeated with the hybrid's own step, which is used here. That step is calculated in our DFT code, and is taken to be the same in VASP."}, "notes": ["Only the nearest neighbours are listed, so longer bonds may be left out."], "caution": "Some of these results are doubtful; see the notes after them.", "values": {"host_band_gap_eV": 0.7, "stable_charges": [2, 1, 0], "transition_levels": [{"charges": "+2/+1", "above_valence_band_eV": 0.25, "below_conduction_band_eV": 0.46}, {"charges": "+1/0", "above_valence_band_eV": 0.58, "below_conduction_band_eV": 0.13}]}, "structure": {"cell": {"a": 4.136, "c": 5.898}, "sites": [["In", "1a", 0, 0, 0], ["Ga", "1c", 0.5, 0.5, 0.5], ["As", "2g", 0, 0.5, 0.2702]], "relaxed_in": "r²SCAN+rVV10", "starting_structure": "a calculated one from the Materials Project"}, "ground_state": {"method": "r²SCAN+rVV10", "program": "our DFT code", "energy_above_hull_meV_per_atom": 23, "magnetic_order": "none"}, "notes_on_the_results": {"notes": ["Charges from +2 to −2 were calculated, in a supercell of 48 atoms whose images lie 11.0 Å apart. There, at one mean-value k-point, away from Γ, VASP relaxed 15 defect structures with PBEsol, and then, with r²SCAN+rVV10, the best at each charge that the defect held. A relaxation stops, often at its first step in the second functional, once it is predicted to gain under 4 meV more in the first or 8 meV in the second, and that gain is counted. One that runs out of steps may have up to 50 meV left. The size correction (after Kumagai and Oba) uses a static permittivity of 14.7 to 15.3 by axis. Across a direct gap of only 0.37 eV that permittivity may be too large, and so the correction too small.", "VASP then ran HSE06 on three of the defect's structures and on the perfect cell, with the atoms held. Those are the states that were stable in r²SCAN or might become so, and the hybrid hasn't tested any other charge. The valence-band top is the perfect cell's highest level, moved by HSE06's own step from its k-point to the true top, and the gap of 0.7 eV is HSE06's by our DFT code. The step from the perfect cell's highest filled level to the valence-band top is 0.54 eV, by two HSE06 runs in our DFT code on r²SCAN+rVV10's structures: the perfect supercell at its one k-point, and the crystal's own cell on a k-mesh. Having only one k-point shifts that level, usually downwards through the exact exchange, and counting the step from it cancels that error.", "As the Fermi level rises through the gap, the defect's charge goes from +2 to +1, then 0. (+2/+1) lies 0.25 eV above the valence-band top and 0.46 eV below the conduction-band bottom. (+1/0) lies 0.58 eV above the valence-band top and 0.13 eV below the conduction-band bottom. No negative state was found to be stable in the gap.", "Counting from the valence-band top, the study from r²SCAN+rVV10's energies, in the same gap, has (+2/+1) at 0.10 eV; (+1/0) at 0.46 eV.", "At a charge of +2, it has 4 As at 2.49 Å, where Ga had 4 As at 2.47 Å. At a charge of +1, with one unpaired electron and 72% of the atoms' spin on five As, it has 4 As at 2.54 Å, where Ga had 4 As at 2.47 Å. At a charge of 0, it has 4 As at 2.54 to 2.60 Å, where Ga had 4 As at 2.47 Å.", "That near the valence-band top, and at so high a charge, (+2/+1) may not lie in the gap at all, given the error of the correction for the cell's size.", "The remaining notes are on the crystal's structure and ground state.", "Another structure of this formula, one from Alexandria in space group I-42d, lies 15 meV per atom below the crystal.", "In r²SCAN+rVV10, a gap as narrow as this crystal's is often half the real one, or less."]}, "run_times": {"this_property": ["Our DFT code, r²SCAN single point, 2 runs (4 atoms): 5 s (96 k-points) and 10 s (392 k-points) on 4 vCPUs (AMD EPYC).", "Our DFT code, r²SCAN single point with band energies, 4 runs (4 atoms): from 6 s (216 k-points, bands at 3 k-points) to 14 s (216 k-points, bands at 138 k-points) on 4 vCPUs (AMD EPYC), summing to 34 s.", "Our DFT code, HSE06 single point with band energies (4 atoms, 245 k-points, bands at 1 k-point): 33 s on 16 vCPUs (AMD EPYC).", "Our DFT code, r²SCAN DFPT Γ-point phonons, permittivity and Born charges with their ground state (4 atoms, 392 k-points, further k-points of its own for the field's response): 38 s on 16 vCPUs (AMD EPYC).", "pydefect, finite-size charge corrections, 17 runs: 1 to 3 s each on 4 vCPUs, summing to 45 s.", "Our DFT code, HSE06 single point of the perfect supercell for the step to the valence-band top (48 atoms, 1 k-point): 44 s on 16 vCPUs (Intel Xeon).", "Our DFT code, HSE06 single point with band edges for the step to the valence-band top (4 atoms, 180 k-points): 35 s on 16 vCPUs (Intel Xeon).", "Its runs, timed or not, include those on the perfect crystal, and the semilocal search for the defect's structures."]}}